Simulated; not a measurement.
{"formula": "KNaPaCl6", "space_group": "P-31c", "property": "electric field gradients and quadrupole couplings", "method": {"name": "r²SCAN+rVV10", "program": "dft", "known_error": "In our tests on 74 crystals, none a known magnet or with a U, 83 quadrupole couplings lay typically 10% from the measured ones, but small ones can be far off, and in four salts with nearly degenerate d orbitals Fe's Mössbauer splittings were mostly 1.6 to 3 times too large."}, "notes": ["The gradients are for atoms at rest. Vzz is the tensor's principal value of largest size. A coupling is the size of eQVzz/h, for the isotope's tabulated quadrupole moment Q (Stone, IAEA, INDC(NDS)-0833, 2021).", "Spin–orbit coupling is left out, which can move the gradients at and beside Pa. In our tests it moved some heavy elements' by next to nothing, and Bi's in Bi₂Se₃ by over half.", "The gradients are those of the magnetic state, whose order, uneven filling of the orbitals or slight distortion can give a site a gradient or an asymmetry that the structure's symmetry forbids. Where it makes a site's atoms differ, the largest is given. An NQR line leaves out the hyperfine field of that order, which would split it.", "The remaining notes are on the crystal's structure and ground state.", "Few compounds of Pa have been made, so a missing competing phase is likelier than usual.", "A partly filled 5f shell has several states in r²SCAN, and a calculation can end in one that is up to 0.1 eV per atom above the lowest, with another gap and another ranking of the magnetic orders.", "r²SCAN puts the filled 5f levels of protactinium too high and the empty ones too low, so the real gap may be much wider than r²SCAN's, as it was by 1.5 to 2 eV in our tests of three dioxides.", "With spin–orbit coupling a gap in r²SCAN+rVV10 is usually too narrow, so it needn't be nearer the real one than the gap without.", "r²SCAN+rVV10 can choose the wrong magnetic order, or give one to a crystal that really has none."], "caution": "The crystal's structure or ground state is in some doubt; see the notes after the results.", "values": {"sites": {"K": {"Vzz_1e21_V_per_m2": 0.17, "asymmetry": 0.0, "isotope": "39K", "quadrupole_coupling_size_MHz": 0.247, "highest_NQR_line_MHz": 0.124}, "Na": {"Vzz_1e21_V_per_m2": 0.091, "asymmetry": 0.0, "isotope": "23Na", "quadrupole_coupling_size_MHz": 0.228, "highest_NQR_line_MHz": 0.114}, "Pa": {"Vzz_1e21_V_per_m2": null}, "Cl": {"Vzz_1e21_V_per_m2": 3.03, "asymmetry": 0.64, "Vzz_axis": "towards a neighbouring Pa", "isotope": "35Cl", "quadrupole_coupling_size_MHz": 5.99, "highest_NQR_line_MHz": 3.19}}}, "structure": {"cell": {"a": 7.067, "c": 12.899}, "sites": [["K", "2b", 0, 0, 0], ["Na", "2c", "1/3", "2/3", 0.25], ["Pa", "2d", "2/3", "1/3", 0.25], ["Cl", "12i", 0.0134, 0.3703, 0.6329]], "relaxed_in": "r²SCAN+rVV10", "starting_structure": "a calculated one from the Alexandria database"}, "ground_state": {"method": "r²SCAN+rVV10", "program": "dft", "energy_above_hull_meV_per_atom": 6, "magnetic_order": "ferromagnetic", "kind_of_order_is_decided_in_this_method": false}, "notes_on_the_results": {"notes": ["In 10²¹ V/m², Vzz comes out as +2.85 (asymmetry 0.00) at Pa. That isn't given as a value, since the f shell may be partly filled, and this calculation can't be relied on for which of its orbitals are filled.", "By Löwdin's projections, Cl's p orbital along the axis of Vzz holds 1.76 electrons, and the two across it 1.86 each on average. These counts move charge from anions to cations, so they compare only between sites with like neighbours, and to about 0.03 electron. In our tests an imbalance of under 0.2 electron followed the gradient poorly.", "The remaining notes are on the crystal's structure and ground state.", "The ground state's moments on protactinium are the spins alone, without the orbital moments that spin–orbit coupling brings. The real moments on protactinium, and their order, may be quite different, or they may vanish.", "The magnetic order is undecided, since the lowest states are too close to rank with confidence. The spins lie 7.1 Å or more apart and hardly couple, so they would be paramagnetic at all but the lowest temperatures."]}, "run_times": {"this_property": ["r²SCAN+rVV10 single point with electric field gradients (18 atoms, 75 k-points, spin-polarised): 34 s on 16 vCPUs (Intel Xeon).", "r²SCAN+rVV10 single point (18 atoms, 75 k-points, spin-polarised): 49 s on 16 vCPUs (Intel Xeon).", "Together these used 22 vCPU-minutes."]}}